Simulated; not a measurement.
{"formula": "Ge2SiO6", "space_group": "C2/c", "property": "quasiparticle band gap", "method": {"name": "G₀W₀ from r²SCAN, without phonons or spin–orbit coupling, but for the values that name the coupling", "program": "dft", "known_error": "In our tests on 11 crystals to which it gave over 7 eV, G₀W₀ from r²SCAN missed the measured band gap by 0.45 eV on average and by up to 0.9, and was too wide in all five oxides and too narrow in three of four fluorides."}, "notes": ["For the gap with spin–orbit coupling, each band edge is moved as the coupling moves it in r²SCAN.", "Excitons absorb light below this gap: by some tens of meV in a covalent semiconductor, by up to several tenths of an eV in an oxide, and by 1 to 4 eV where molecular ions or separate groups, such as NO₂⁻ or VO₄³⁻, hold them.", "The DFT code gives the quasiparticle levels, and our own scripts extrapolate them in plane waves and k-points and interpolate them onto a denser mesh of k-points.", "Coordinates of k are in the reciprocal axes of the conventional cell.", "The remaining notes are on the crystal's structure and ground state.", "The crystal's structure is within 0.1 Å of space group Ibam."], "caution": "Some of these results are doubtful; see the notes after them.", "values": {"band_gap_eV": 7.62, "gap_type": "indirect, but nearly direct", "valence_top_at": "zone-boundary point k = (0, 1, 0)", "conduction_bottom_at": "Γ", "least_direct_gap_eV": 7.67, "least_direct_gap_at": "Γ", "numerical_error_eV": 0.08, "quasiparticle_weight_at_valence_top": 0.8, "quasiparticle_weight_at_conduction_bottom": 0.86, "gap_between_the_same_states_in_r²SCAN_eV": 4.66, "gap_between_the_same_states_with_bare_exchange_eV": 14.8, "band_gap_with_spin_orbit_eV": 7.62, "least_direct_gap_with_spin_orbit_eV": 7.67}, "structure": {"cell": {"a": 10.689, "b": 11.198, "c": 5.162, "beta": 118.77}, "sites": [["Ge", "8f", 0.2495, 0.0839, 0.378], ["Si", "4e", 0, 0.2509, 0.25], ["O", "8f", 0.0983, 0.3329, 0.537], ["O", "8f", 0.0989, 0.169, 0.1604], ["O", "8f", 0.2485, 0.0496, 0.7076]], "relaxed_in": "r²SCAN", "starting_structure": "a calculated one from the Alexandria database"}, "ground_state": {"method": "r²SCAN", "program": "dft", "energy_above_hull_meV_per_atom": 76, "band_gap_eV": 4.66, "magnetic_order": "none"}, "notes_on_the_results": {"notes": ["Those differ slightly, which adds to the error of any difference between the runs, and can by itself fail a check.", "Other k-points, in another valley or along a flat band, lie so near an edge in energy that whether the gap is direct is too close to tell. Taken at face value, the valence band is 0.03 eV lower at a point near k = (0.17, 0.5, −0.17) than at the zone-boundary point k = (0, 1, 0).", "On 24 k-points, with the screening and the empty bands cut off at 100 eV, G₀W₀'s gap is an unconverged 7.23 eV. Extrapolating the mesh, from 12 and 24 points, changes that by −0.02 eV. Extrapolating the basis, by runs with harder PAW files and cutoffs of up to 260 eV on a coarser mesh, and by a remainder that is fitted to higher cutoffs in small cells, changes it by +0.41 eV. The numerical error is about ±0.08 eV, mostly from the basis.", "Leaving out phonons usually makes so wide a gap wider than the real one, but G₀W₀ itself can fall short here, and the two errors then partly cancel: against measured gaps with the phonons' narrowing removed, G₀W₀ from r²SCAN was 0.3 eV too narrow in MgO and 0.9 in LiF.", "Spin–orbit coupling changes r²SCAN's gap by under 0.02 eV."]}, "run_times": {"this_property": ["G₀W₀@r²SCAN quasiparticle energies with their ground state, 2 runs (18 atoms, 683 bands, 100 eV screening cutoff): 11 s (2 k-points) and 49 s (12 k-points) on 4 vCPUs (Intel Xeon).", "G₀W₀@r²SCAN quasiparticle energies with their ground state (18 atoms, 24 k-points, 683 bands, 100 eV screening cutoff): 35 s on 16 vCPUs (Intel Xeon).", "G₀W₀@r²SCAN quasiparticle energies with their ground state, 2 runs (18 atoms, 2 k-points): 2.4 min (730 bands, 105 eV screening cutoff) and 5.8 min (1,371 bands, 165 eV screening cutoff) on 4 vCPUs (Intel Xeon).", "G₀W₀@r²SCAN quasiparticle energies with their ground state (18 atoms, 2 k-points, 2,646 bands, 260 eV screening cutoff): 7.5 min on 16 vCPUs (Intel Xeon).", "r²SCAN single point with band energies (18 atoms, 45 k-points, bands at 9 k-points): 16 s on 4 vCPUs (Intel Xeon).", "r²SCAN+SOC single point with band energies (18 atoms, 45 k-points, with a search for the band edges over many further k-points): 22 s on 16 vCPUs (Intel Xeon).", "Together these used 2.9 vCPU-hours."]}}